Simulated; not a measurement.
{"formula": "HfO2", "space_group": "P2_1/c", "property": "an insulator's quasiparticle gap, as photoemission measures it", "method": {"name": "a repeat of G₀W₀, starting from the crystal as relaxed in r²SCAN", "program": "VASP 6.6.1", "settings": {"start": "r²SCAN"}, "as_run": ["G₀W₀ was repeated only on a coarser k-mesh and with the smaller bases, with no estimate of the repeat's own error. The corrections for finer meshes and for the largest basis are our DFT code's in both results, and are unchecked."], "by_quantity": ["band gap, least direct gap: G₀W₀ from r²SCAN"], "the_first_calculation_in_general": "One step of many-body perturbation theory corrects a starting functional's band edges for screened exchange and correlation. Excitons, phonons and spin–orbit coupling, which usually lower absorption edges, are left out. Started from r²SCAN it averaged 0.1 eV above 24 simple solids' measured gaps, and started from HSE06 0.3, scattering by 0.2. From r²SCAN, shallow filled d levels left gaps too narrow, by 1.4 eV in CuCl and 0.5 in ZnO, probably partly because our basis is incomplete. Our DFT code calculates the quasiparticle levels. Our own scripts extrapolate them in plane waves and k-points, interpolate the corrections onto the crystal's denser bands, and for heavy atoms may estimate spin–orbit coupling from its effect in r²SCAN."}, "caution": "Some of these results are doubtful; see the notes after them.", "values": {"band_gap_by_G₀W₀_from_r²SCAN_in_eV": 6.25, "least_direct_gap_by_G₀W₀_from_r²SCAN_in_eV": 6.33, "excess_of_the_least_direct_gap_over_the_band_gap_by_G₀W₀_from_r²SCAN_in_eV": 0.08}, "structure": {"cell": {"a": 5.114, "b": 5.181, "c": 5.296, "beta": 99.49}, "sites": [["Hf", "4e", 0.2238, 0.0419, 0.2919], ["O", "4e", 0.0521, 0.7424, 0.5214], ["O", "4e", 0.4302, 0.1665, 0.6558]], "relaxed_in": "r²SCAN", "starting_structure": "a measured one from the Crystallography Open Database"}, "notes_on_the_results": {"notes": ["VASP repeated G₀W₀ from r²SCAN on the ground state's structure, with its own PAW files, on 4 k-points. A band edge lies off that mesh, so the two codes are taken to differ there as they do on it. VASP also repeated the runs that extrapolate the basis, up to a cutoff of 165 eV in the screening, on a coarse mesh. The corrections for finer meshes and higher cutoffs are our DFT code's.", "Band gap by G₀W₀: 6.25 eV with VASP's runs in place of those of our DFT code, against 6.19 from our DFT code alone. The least direct gap is 6.33 eV, against 6.27.", "G₀W₀ was repeated only on a coarser k-mesh and with the smaller bases, with no estimate of the repeat's own error. The corrections for finer meshes and for the largest basis are our DFT code's in both results, and are unchecked."]}, "run_times": {"this_calculation": ["VASP, G₀W₀@r²SCAN quasiparticle energies with their ground state, 3 runs (12 atoms, 4 k-points): from 1.8 min (368 bands, 100 eV screening cutoff) to 3.4 min (720 bands, 165 eV screening cutoff) on 16 vCPUs, summing to 7.4 min."]}}